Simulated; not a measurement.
{"formula": "WTe2I", "space_group": "Pmmn", "property": "electric field gradients and quadrupole couplings", "method": {"name": "r²SCAN+rVV10", "program": "dft", "known_error": "In our tests on 74 crystals, 83 quadrupole couplings of various elements lay typically 10% from the measured ones, and within 25% four times in five, though small ones can be far off."}, "notes": ["The gradients are for atoms at rest. Vzz is the tensor's principal value of largest size. A coupling is the size of eQVzz/h, for the isotope's tabulated quadrupole moment Q (Stone, IAEA, INDC(NDS)-0833, 2021). A site's number counts its element's sites in the structure's order.", "Spin–orbit coupling is left out, which can move the gradients at and beside W, Te and I. In our tests it moved some heavy elements' by next to nothing, and Bi's in Bi₂Se₃ by over half.", "We haven't compared a gradient at W with measurement, so the known error doesn't cover it."], "caution": "Some of these results are doubtful; see the notes after them.", "values": {"sites": {"W": {"Vzz_1e21_V_per_m2": -18.8, "asymmetry": 0.89}, "Te1": {"Vzz_1e21_V_per_m2": 27.9, "asymmetry": 0.98}, "Te2": {"Vzz_1e21_V_per_m2": -14.6, "asymmetry": 0.86}, "I1": {"Vzz_1e21_V_per_m2": 70.1, "asymmetry": 0.67, "Vzz_axis": "along c (towards a neighbouring I)", "isotope": "127I", "quadrupole_coupling_size_MHz": 1166, "highest_NQR_line_MHz": 326}, "I2": {"Vzz_1e21_V_per_m2": 70.8, "asymmetry": 0.71, "Vzz_axis": "along c (towards a neighbouring I)", "isotope": "127I", "quadrupole_coupling_size_MHz": 1179, "highest_NQR_line_MHz": 327}}}, "structure": {"origin_choice": 2, "cell": {"a": 3.5, "b": 21.769, "c": 6.238}, "sites": [["W", "4e", 0.25, 0.0047, 0.1779], ["Te", "4e", 0.25, 0.0677, 0.5733], ["Te", "4e", 0.25, 0.5957, 0.9162], ["I", "2a", 0.25, 0.25, 0.3438], ["I", "2a", 0.25, 0.25, 0.8411]], "relaxed_in": "r²SCAN+rVV10", "starting_structure": "a calculated one from the Open Quantum Materials Database"}, "ground_state": {"method": "r²SCAN+rVV10", "program": "dft", "energy_above_hull_meV_per_atom": 74, "magnetic_order": "none"}, "notes_on_the_results": {"notes": ["By Löwdin's projections, I1's p orbital along the axis of Vzz holds 1.39 electrons, and the two across it 1.84 each on average; I2's p orbital along the axis of Vzz holds 1.39 electrons, and the two across it 1.84 each on average. These counts move charge from anions to cations, so they compare only between sites with like neighbours, and to about 0.03 electron. In our tests such counts followed large changes of a gradient, but not always those of about 10%.", "At W, Te1 and Te2, a coarser mesh of k-points may change the gradient by up to a quarter, or by 0.04 × 10²¹ V/m² where it is small.", "Where the asymmetry is near 1, Vzz's sign and axis say little."]}, "run_times": {"this_property": ["r²SCAN+rVV10 single point with electric field gradients, 2 runs (16 atoms): 23 s (196 k-points) and 35 s (360 k-points) on 16 vCPUs (AMD EPYC).", "r²SCAN+rVV10 single point (16 atoms, 196 k-points): 38 s on 16 vCPUs (AMD EPYC).", "Together these used 26 vCPU-minutes."]}}